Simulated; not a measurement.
{"formula": "CaIrGe2", "space_group": "Cmcm", "property": "Bader charges", "method": {"name": "r²SCAN, with Bader's analysis of the density", "program": "our DFT code", "known_error": "In our tests on over 100 crystals, our DFT code's and VASP's mean charges of an element differed by 0.01 e in the median, and by about 0.3 e at most, in perchlorates, where our DFT code's match a calculation with all the electrons."}, "notes": ["Sites are numbered by element in the order of the structure's list, and are given only where an element's atoms differ by 0.05 e or more.", "A Bader charge is not an oxidation state: in a salt it's usually smaller, and in an alloy it also counts how the atoms share the space.", "Our own script averages the atoms' charges, and gives any maximum of the density on a bond between two like atoms of a non-metal or metalloid to those atoms.", "Electrons between the atoms, as in an electride, count as an atom's unless the density has a maximum there.", "The values leave out spin–orbit coupling."], "structure": {"cell": {"a": 4.397, "b": 17.584, "c": 4.138}, "sites": [["Ca", "4c", 0, 0.1073, 0.25], ["Ir", "4c", 0, 0.3221, 0.25], ["Ge", "4c", 0, 0.4588, 0.25], ["Ge", "4c", 0, 0.7537, 0.25]], "relaxed_in": "r²SCAN", "starting_structure": "a calculated one from the Open Quantum Materials Database"}, "values": {"mean_charges_e": {"Ca": 1.44, "Ir": -1.3, "Ge": -0.07}, "charges_of_unlike_sites_e": {"Ge1": -0.51, "Ge2": 0.37}, "mean_basin_volumes_Å3": {"Ca": 14.0, "Ir": 24.8, "Ge": 20.6}}, "ground_state": {"method": "r²SCAN", "program": "our DFT code", "energy_above_hull_meV_per_atom": 23, "magnetic_order": "none"}, "run_times": {"this_property": ["Our DFT code, r²SCAN single point with Bader charges (8 atoms, 512 k-points): 33 s on 4 vCPUs (AMD EPYC)."]}}